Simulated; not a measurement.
{"formula": "BaPdPtSn2", "space_group": "I-4m2", "property": "relaxed structure and formation energy", "method": {"name": "r²SCAN", "program": "our DFT code", "known_error": "On alloys and other crystals with few anions or none in our tests, it missed measured formation enthalpies by 0.05 eV per atom and volumes by 1.5% on average. Its competing phases and elements may have used any of our builds. Put on one zero, their energies agreed within 0.13 meV per atom in nine of ten, but about one magnetic run in fifty ended in another state."}, "notes": ["A learned potential took the relaxation's first steps, and DFT finished it. No distortion of lower symmetry was looked for, except any that an order of spins or orbitals brings, so the crystal may be unstable against one.", "The values with spin–orbit coupling rest on a further run, with no atom moved. All the others leave it out. In our tests on six compounds, our DFT code and VASP differed by 0.01 eV per atom on average in the coupling's effect on the formation energy.", "The hull is built from a list of measured and predicted phases of these elements, in the same method. Most of those were relaxed by a learned potential and then loosely by DFT, which in a few left the potential's cell as it was.", "In our tests the cohesive energies of 22 transition metals missed by 0.4 eV per atom on average, and a compound carries its elements' errors in proportion.", "The states at the Fermi level are averaged over about 0.1 eV.", "The formation energy is relative to bcc Ba, fcc Pd (ferromagnetic in r²SCAN, unlike the real metal; the moments lower that metal by about 10 meV per Pd atom), fcc Pt and grey Sn.", "r²SCAN puts grey tin, the reference for Sn, about 0.1 eV per atom too far below white tin, the metal (against the real difference in Mehl et al., arXiv:2010.07168). So a metal's formation energy can be about 0.1 eV too high for each Sn atom, as our fit to measured intermetallics also finds, with a wide scatter. That changes its energy above the hull only where elemental Sn is a competing phase."], "values": {"formation_energy_eV_per_atom": -0.761, "energy_above_hull_meV_per_atom": 68, "cohesive_energy_eV_per_atom": 4.43, "band_gap_eV": 0.0, "states_at_fermi_level_per_eV_per_atom": 0.58, "unenhanced_sommerfeld_coefficient_mJ_per_K2_per_mol_of_atoms": 1.37, "density_g_per_cm3": 8.84, "volume_Å3_per_atom": 25.4, "magnetic_order": "none", "formation_energy_with_spin_orbit_eV_per_atom": -0.743, "band_gap_with_spin_orbit_eV": 0.0, "states_at_fermi_level_with_spin_orbit_per_eV_per_atom": 0.58, "dimensions_of_bonding": 3, "is_polar": false, "nearest_neighbours_Å": {"Pd–Sn": 2.67, "Pt–Sn": 2.67, "Ba–Pd": 3.66}, "neighbours": {"Ba": "4 Pd at 3.66 Å, 4 Pt at 3.66 Å and 10 Sn (8 at 3.74 and 2 at 3.95 Å)", "Pd": "4 Sn at 2.67 Å, 4 Pt at 3.39 Å and 4 Ba at 3.66 Å", "Pt": "4 Sn at 2.67 Å, 4 Pd at 3.39 Å and 4 Ba at 3.66 Å", "Sn": "2 Pd at 2.67 Å, 2 Pt at 2.67 Å, 1 Sn at 3.17 Å and 5 Ba (4 at 3.74 and 1 at 3.95 Å)"}, "lowest_mixture_of_other_formulas": [{"formula": "Ba2PdPt3Sn4", "space_group": "P-4m2", "share_of_atoms": 0.667, "formation_energy_eV_per_atom": -0.848, "structure_is_from": "Alexandria"}, {"formula": "BaPd2Sn2", "space_group": "P2_1/m", "share_of_atoms": 0.333, "formation_energy_eV_per_atom": -0.752, "structure_is_from": "OQMD"}], "energy_above_that_mixture_meV_per_atom": 55}, "structure": {"cell": {"a": 4.789, "c": 11.073}, "sites": [["Ba", "2a", 0, 0, 0], ["Pd", "2c", 0, 0.5, 0.25], ["Pt", "2d", 0, 0.5, 0.75], ["Sn", "4e", 0, 0, 0.3569]], "relaxed_in": "r²SCAN", "before_relaxation": {"source": "a calculated one from the Alexandria database", "space_group": "I-4m2", "cell": {"a": 4.815, "c": 11.157}, "sites": [["Ba", "2a", 0, 0, 0], ["Pd", "2c", 0, 0.5, 0.25], ["Pt", "2d", 0, 0.5, 0.75], ["Sn", "4e", 0, 0, 0.3586]]}}, "notes_on_the_results": {"notes": ["The crystal lies 68 meV per atom above another structure of this formula, one built by analogy with a form of BaPtAuSn₂, in space group P4/nmm. That structure has a formation energy of −0.829 eV per atom and 24.4 Å³ per atom, and is listed with 10 atoms in its primitive cell. On its own mesh of k-points, that structure's gap is zero in r²SCAN.", "No lower state came from starting with parallel spins."]}, "run_times": {"relaxation_and_ground_state": ["The learned potential PET-MAD, first guess at the structure, which DFT may not use (5 atoms): 11 s on 4 vCPUs (AMD EPYC).", "Our DFT code, r²SCAN single point, 5 runs (5 atoms): from 5 s (256 k-points, light settings) to 17 s (864 k-points) on 4 vCPUs (AMD EPYC), summing to 47 s.", "Our DFT code, r²SCAN relaxation (5 atoms, 288 k-points, 5 steps): 17 s on 4 vCPUs (AMD EPYC).", "Our DFT code, r²SCAN relaxation (5 atoms, 864 k-points, 5 steps): 11 s on 16 vCPUs (AMD EPYC).", "Our DFT code, r²SCAN single point with band energies (5 atoms, 400 k-points, bands at 153 k-points): 17 s on 4 vCPUs (AMD EPYC).", "Our DFT code, r²SCAN single point with density of states (5 atoms, 147 k-points, 1,176-point k-mesh for the density of states): 13 s on 4 vCPUs (AMD EPYC).", "Our DFT code, r²SCAN+SOC single point with density of states (5 atoms, 147 k-points, 1,176-point k-mesh for the density of states): 15 s on 16 vCPUs (AMD EPYC).", "Together these used 14 vCPU-minutes."]}}